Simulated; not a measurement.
{"formula": "Li3DySb2", "space_group": "P-3m1", "property": "point defect", "of": {"defect": "Zr on Dy's site"}, "method": {"name": "HSE06 supercell at one k-point, with the atoms held where r²SCAN left them after a search in PBEsol, and corrected for its size", "program": "VASP 6.6.1, with our DFT code for the band gap and the permittivities, our DFT code for the step to the valence-band top, and pydefect 0.10.1 for the correction", "known_error": "Twenty donors' levels were 0.13 eV from measured ones on average, but the eight deeper than 0.1 eV were 0.3 off and the worst 1.2; those tests had no host whose gap r²SCAN closes. Any check of this hybrid's levels against measurement, here or in the notes, used r²SCAN's step from the supercell's highest filled level to the valence-band top. None was repeated with the hybrid's own step, which is used here. That step is calculated in our DFT code, and is taken to be the same in VASP."}, "notes": ["Charges from +1 to −1 were calculated, in a supercell of 54 atoms whose images lie 10.6 Å apart. There, at one mean-value k-point, away from Γ, VASP relaxed ten defect structures with PBEsol, and then, with r²SCAN, the best at each charge that the defect held. A relaxation stops, often at its first step in the second functional, once it is predicted to gain under 4 meV more in the first or 8 meV in the second, and that gain is counted. One that runs out of steps may have up to 50 meV left. The size correction (after Kumagai and Oba) uses a static permittivity of 24 to 28 by axis, from our DFT code's perturbation theory with r²SCAN. That functional gives this crystal next to no gap, so the permittivity is a rough one, from a coarse k-mesh that avoids the points of high symmetry.", "Only the nearest neighbours are listed, so longer bonds may be left out.", "The remaining notes are on the crystal's structure and ground state.", "Dy is calculated as trivalent, with its 4f electrons held in the core, so their moment and levels are left out. Its PAW file is pslibrary's, regenerated with an added f projector that was set by agreement with VASP.", "The ground state's values with spin–orbit coupling are our DFT code's without it, plus the changes that VASP finds in r²SCAN, since our DFT code can't add it with our PAW files that hold 4f electrons in the core."], "caution": "The crystal's structure or ground state is in some doubt; see the notes after the results.", "values": {"host_band_gap_eV": 0.12, "stable_charges": [0], "further_charges_may_be_stable": true, "transition_levels": []}, "structure": {"cell": {"a": 4.527, "c": 7.172}, "sites": [["Li", "1a", 0, 0, 0], ["Li", "2d", "1/3", "2/3", 0.1475], ["Dy", "1b", 0, 0, 0.5], ["Sb", "2d", "1/3", "2/3", 0.7479]], "relaxed_in": "r²SCAN", "starting_structure": "a calculated one from the Materials Project"}, "ground_state": {"method": "r²SCAN", "program": "our DFT code", "energy_above_hull_meV_per_atom": 0, "magnetic_order_without_4f_moments": "none"}, "notes_on_the_results": {"notes": ["VASP then ran HSE06 on three of the defect's structures and on the perfect cell, with the atoms held. Those are the states that were stable in r²SCAN or might become so, with any other spin that lay lowest in PBEsol but that neither of the two could hold, and the hybrid hasn't tested any other charge. The valence-band top is the perfect cell's highest level, moved by HSE06's own step from its k-point to the true top, and the gap of 0.1 eV is HSE06's by our DFT code. Spin–orbit coupling is left out, and may narrow that gap by up to a few tenths of an eV. The 4f electrons of Dy are held in the core, so any band edge, level or trapping that they would bring is left out. The step from the perfect cell's highest filled level to the valence-band top is 0.42 eV, by two HSE06 runs in our DFT code on r²SCAN's structures: the perfect supercell at its one k-point, and the crystal's own cell on a k-mesh. Having only one k-point shifts that level, usually downwards through the exact exchange, and counting the step from it cancels that error.", "The defect is neutral at every Fermi level, with no level found in the gap. No positive state was found to be stable in the gap (though the crossing (+1/0) lies only 0.03 eV inside the valence band). No negative state was found to be stable in the gap (though the crossing (0/−1) lies only 0.35 eV inside the conduction band).", "Counting from the valence-band top, the study from r²SCAN's energies, in the same gap, has (+1/0) at 0.01 eV.", "At a charge of 0, with one unpaired electron and 73% of the atoms' spin on one Zr, it has 6 Sb at 3.06 to 3.11 Å and 8 Li at 3.52 to 3.62 Å, where Dy had 6 Sb at 3.16 Å and 8 Li at 3.59 to 3.64 Å.", "Where Zr has a partly filled d or f shell, its levels are less sure, since its structures and spins come from semilocal functionals, and a hybrid too can misplace such a shell. Not every starting structure settled in the search for a distortion that traps an electron at a charge of +1, so a lower state at a charge of 0 may have been missed. At a charge of −1 the extra electrons spread widely from each of the search's usual starting structures that settled in PBEsol, whose conduction band lies too low. So four distorted starting structures were relaxed again at a k-point where that band lies 0.10 eV higher. None gave a settled structure with those electrons localised in the gap. A DX centre isn't ruled out.", "The remaining notes are on the crystal's structure and ground state.", "The ground state's bands, in r²SCAN, touch or overlap only slightly, and that functional can close a real gap."]}, "run_times": {"this_property": ["Our DFT code, r²SCAN single point, 2 runs (6 atoms): 6 s (100 k-points) and 8 s (384 k-points) on 4 vCPUs (AMD EPYC).", "Our DFT code, HSE06 single point with band energies (6 atoms, 144 k-points, bands at 1 k-point): 38 s on 16 vCPUs (AMD EPYC).", "Our DFT code, r²SCAN single point with band energies (6 atoms, 196 k-points, bands at 4 k-points): 7 s on 4 vCPUs (AMD EPYC).", "Our DFT code, r²SCAN DFPT permittivity and Born charges with their ground state (6 atoms, 75 k-points): 1.8 min on 4 vCPUs (AMD EPYC).", "Our DFT code, r²SCAN DFPT Γ-point phonons with their ground state (6 atoms, 75 k-points): 4.2 min on 4 vCPUs (AMD EPYC).", "pydefect, finite-size charge corrections, 12 runs: 2 to 3 s each on 4 vCPUs, summing to 31 s.", "Our DFT code, HSE06 single point of the perfect supercell for the step to the valence-band top (54 atoms, 1 k-point): 30 s on 16 vCPUs (Intel Xeon).", "Our DFT code, HSE06 single point with band edges for the step to the valence-band top (6 atoms, 196 k-points): 25 s on 16 vCPUs (Intel Xeon).", "Its runs, timed or not, include those on the perfect crystal, and the semilocal search for the defect's structures."]}}